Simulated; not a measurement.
{"formula": "La2ZnPtO6", "space_group": "P2_1/c", "property": "point defect", "of": {"defect": "Eu on La's site"}, "method": {"name": "DD-RSH-CAM supercell at one k-point, with the atoms held where r²SCAN left them after a search in PBEsol, and corrected for its size", "program": "VASP 6.6.1, with our DFT code for the band gap and the permittivities, and pydefect 0.10.1 for the correction", "known_error": "Levels of a 4f shell weren't checked against measurement, but in r²SCAN Eu's lay 1.1 and 2.9 eV nearer the valence band, in two crystals, than an empirical model of spectra puts them."}, "notes": ["Charges from +2 to −2 were calculated, in a supercell of 80 atoms whose images lie 11.2 Å apart. There, at one mean-value k-point, away from Γ, VASP relaxed 17 defect structures with PBEsol, and then, with r²SCAN, the best at each charge that the defect held. A relaxation stops, often at its first step in the second functional, once it is predicted to gain under 4 meV more in the first or 8 meV in the second, and that gain is counted. One that runs out of steps may have up to 50 meV left. The size correction (after Kumagai and Oba) uses a static permittivity of 20 to 21 by axis.", "Where Eu has a partly filled d or f shell, its levels are less sure, since its structures and spins come from semilocal functionals, and a hybrid too can misplace such a shell. Spin–orbit coupling is left out, though it is strong in the f shell of Eu.", "Each charge's spin was set by Hund's rule. An electron that might trap itself beside it wasn't sought. Only the nearest neighbours are listed, so longer bonds may be left out.", "The remaining notes are on the crystal's structure and ground state.", "The gap of an oxide of Zn, Cd, In or tetravalent Sn in r²SCAN is often half the real one."], "caution": "Some of these results are doubtful; see the notes after them.", "structure": {"cell": {"a": 5.591, "b": 5.7, "c": 9.703, "beta": 125.19}, "sites": [["La", "4e", 0.2607, 0.0494, 0.7495], ["Zn", "2a", 0, 0, 0], ["Pt", "2d", 0.5, 0, 0.5], ["O", "4e", 0.1648, 0.0213, 0.2525], ["O", "4e", 0.2553, 0.7037, 0.0464], ["O", "4e", 0.3462, 0.2106, 0.0475]], "relaxed_in": "r²SCAN", "starting_structure": "a calculated one from the Open Quantum Materials Database"}, "values": {"host_band_gap_eV": 4.26, "stable_charges": [0, -1], "transition_levels": [{"charges": "0/-1", "above_valence_band_eV": 4.03, "below_conduction_band_eV": 0.23}]}, "ground_state": {"method": "r²SCAN", "program": "our DFT code", "energy_above_hull_meV_per_atom": 0, "magnetic_order": "none"}, "notes_on_the_results": {"notes": ["VASP then ran DD-RSH-CAM on two of the defect's structures and on the perfect cell, with the atoms held. Those are the states that were stable in r²SCAN or might become so, with any other spin that lay lowest in PBEsol but that neither of the two could hold, and the hybrid hasn't tested any other charge. The valence-band top is the perfect cell's highest level, moved by r²SCAN's step from its k-point to the true top, and the gap of 4.3 eV is DD-RSH-CAM's by our DFT code. These values leave out spin–orbit coupling, which narrows the ground state's gap by 0.10 eV. DD-RSH-CAM's share of exact exchange falls from 100% at short range to 17% at long range, which is the inverse of the crystal's electronic permittivity, and is half way between at 0.3 Å. Where a band edge is made of d levels whose shell isn't full, DD-RSH-CAM's gap can be far too wide: by 1 to 3 eV in the monoxides from MnO to NiO (Liu et al., 2020, J. Phys.: Condens. Matter 32, 015502). In our tests it is 0.7 eV too wide in TiO₂, whose shell is empty, and in LiCoO₂, whose cobalt has no moment, it is 6.5 eV where HSE06 gives 4.2.", "As the Fermi level rises through the gap, the defect's charge goes from 0 to −1. (0/−1) lies 4.03 eV above the valence-band top and 0.23 eV below the conduction-band bottom. No positive state was found to be stable in the gap.", "Counting from the valence-band top, the study from r²SCAN's energies, in HSE06's gap of 3.3 eV, has (0/−1) at 2.24 eV. That puts (0/−1) 1.11 eV below HSE06's conduction-band bottom.", "At a charge of 0, with six unpaired electrons and 99% of the atoms' spin on one Eu, it has 8 O at 2.33 to 2.78 Å, where La had 8 O at 2.40 to 2.80 Å. At a charge of −1, with seven unpaired electrons and 99% of the atoms' spin on one Eu, it has 8 O at 2.39 to 2.84 Å, where La had 8 O at 2.40 to 2.80 Å.", "At a charge of −1, DD-RSH-CAM leaves a force of 0.8 eV/Å, net of any in the perfect cell, on an atom, so that state might gain up to some tenths of an eV by relaxing."]}, "run_times": {"this_property": ["Our DFT code, r²SCAN DFPT permittivity and Born charges with their ground state (20 atoms, 75 k-points, further k-points of its own for the field's response): 26 s on 16 vCPUs (AMD EPYC).", "Our DFT code, RPA@r²SCAN dielectric matrix at one q-point with its ground state (20 atoms, 2 k-points, 1,054 empty bands, 150 eV screening cutoff): 22 s on 16 vCPUs (AMD EPYC).", "Our DFT code, DD-RSH-CAM single point (20 atoms, 32 k-points): 2.1 min on 16 vCPUs (AMD EPYC).", "Our DFT code, r²SCAN single point (20 atoms, 36 k-points): 14 s on 4 vCPUs (AMD EPYC).", "Our DFT code, HSE06 single point (20 atoms, 32 k-points): 90 s on 16 vCPUs (AMD EPYC).", "Our DFT code, r²SCAN single point with band energies (20 atoms, 72 k-points, bands at 4 k-points): 20 s on 4 vCPUs (AMD EPYC).", "Our DFT code, r²SCAN DFPT Γ-point phonons, permittivity and Born charges with their ground state (20 atoms, 75 k-points, further k-points of its own for the field's response): 84 s on 16 vCPUs (AMD EPYC).", "pydefect, finite-size charge corrections, 18 runs: 2 to 4 s each on 4 vCPUs, summing to 50 s.", "Its runs, timed or not, include those on the perfect crystal, and the semilocal search for the defect's structures."]}}